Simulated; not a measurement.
{"material": "AgMg(110) on Al-ended V₂AlC(0001) (211 MAX structure)", "family": "metal films on conducting carbides and nitrides", "design": {"metal": "AgMg(110)", "substrate": "V2AlC(0001):Al"}, "interface": "AgMg(110) on Al-ended V₂AlC(0001) (211 MAX structure)", "metal_structure": "caesium chloride", "model": "A clean film on a clean face, at 0 K. It is strained to a common cell with at least six of its atoms to a layer, and never to a smaller one or a multiple of that, even where the two lattices match, so it usually meets the face at many different sites. The work of adhesion is the work to part them, or twice the metal's surface energy if that is less. The contact angle follows from it by the Young–Dupré equation.", "method": "r²SCAN+rVV10 with PAW at 450 eV, in the DFT code. The learned potential PET-MAD searched for the face's reconstruction and the film's placing, and DFT relaxed the lowest that it found, with the ceramic's lower half held and the film's outer layers rigid. There is no dipole correction. Each material's crystal and surface energy, and an insulator's band edges, were calculated once beforehand, and aren't among this design's timed runs.", "check_against_measurements": {"summary": "The work of adhesion was compared with published wetting, mostly read at second hand (Samsonov 1980, Xiao 1996, Nicholas 1998, Frage 2002, and others). Nearly all is of liquid drops, whose works were divided by 0.78, the median ratio of the liquids' measured tensions to the calculated surface energies. Only six pairs on these crystals were scored, too few for a verdict. Changes between Ag, Cu, Co and Ni on TiN were 0.89 J/m² off, against 1.68 for predicting none. The one change of substrate was 2.7 J/m² off, against a single doubtful angle for Co on ZrN, so the least change is supported only for a change of metal. On TiN and TiC, Ag, Cu, Co and Sn came out 0.5 to 1.2 J/m² too high. Pairs that reacted in the laboratory or were disputed were left out, though some are allowed here, such as Co on TiC. The angle was not scored, and the height is unchecked. Those six are all on the rock salt structure. Two that were found later, Cu on Mo₂C and Ag on Ti₂SnC, were missed by 0.1 and 0.2 J/m². The second was calculated to wet fully, so its value is just twice silver's surface energy. The other structures are unchecked, as are films of Sb, Bi and compounds.", "properties": {"work of adhesion": {"bar": "missed, with an error in a change of 1.30 J/m² where at most 0.45 was allowed, on 4 independent changes where 8 were needed", "least_change_taken_as_resolved": "1.5 J/m²"}}}, "warnings": ["This face's ending names its highest atoms, or an ionic crystal's highest cation, which needn't make up its whole outer plane.", "The film is perfectly ordered, and none of its elements is let gather at a face. Its contact angle is only formal."], "caution": "Some of these results are doubtful; see the notes after them.", "work_of_adhesion_J_per_m2": 2.18, "work_to_part_J_per_m2": 2.36, "work_to_part_before_sides_relax_J_per_m2": 2.64, "work_to_part_by_PET_MAD_J_per_m2": 1.92, "given_back_as_sides_relax_J_per_m2": {"film": 0.28, "ceramic": 0.01}, "contact_angle_degrees": 0, "metal_surface_energy_J_per_m2": 1.09, "ceramic_surface_energy_mean_of_both_faces_J_per_m2": 2.72, "first_layer_above_highest_ceramic_atom_angstrom": 2.3, "first_layer_to_nearest_ceramic_atom": {"Ag–Al": {"least_angstrom": 2.65, "mean_angstrom": 2.69, "film_atoms": 7, "film_atoms_near_the_least": 7, "near_means_within_angstrom": 0.35}, "Ag–V": {"least_angstrom": 4.28, "mean_angstrom": 4.32, "film_atoms": 7, "film_atoms_near_the_least": 7, "near_means_within_angstrom": 0.35}, "Ag–C": {"least_angstrom": 5.61, "mean_angstrom": 5.64, "film_atoms": 7, "film_atoms_near_the_least": 7, "near_means_within_angstrom": 0.35}, "Mg–Al": {"least_angstrom": 2.89, "mean_angstrom": 2.94, "film_atoms": 7, "film_atoms_near_the_least": 7, "near_means_within_angstrom": 0.35}, "Mg–V": {"least_angstrom": 4.56, "mean_angstrom": 4.6, "film_atoms": 7, "film_atoms_near_the_least": 7, "near_means_within_angstrom": 0.35}, "Mg–C": {"least_angstrom": 5.88, "mean_angstrom": 5.93, "film_atoms": 7, "film_atoms_near_the_least": 7, "near_means_within_angstrom": 0.35}}, "in_the_top_angstrom_of_a_cell_of_the_bare_face": "1 Al", "area_angstrom2": 107.7, "film_principal_strains": [0.0647, -0.0542], "angle_as_laid_between_film_shortest_in_plane_bond_and_face_shortest_repeat_degrees": 10.2, "k_mesh": [4, 2, 1], "crystals": ["V₂AlC is indexed in P63/mmc, with a = 2.880 Å, c = 13.098 Å, as DFT relaxed it. It started from the Materials Project's entry mp-1025497, which PET-MAD relaxed first.", "AgMg is indexed in Pm-3m, with a = 3.288 Å, as DFT relaxed it. It started from the Crystallography Open Database's entry 1509456, which PET-MAD relaxed first."], "structure_relaxed_by_PET_MAD": {"cell_angstrom": [[5.76, 4.988, 0.0], [-7.2, 12.471, 0.0], [0.0, 0.0, 31.392]], "elements": ["Al", "Al", "Al", "Al", "Al", "Al", "Al", "Al", "Al", "Al", "Al", "Al", "Al", "Al", "Al", "V", "V", "V", "V", "V", "V", "V", "V", "V", "V", "V", "V", "V", "V", "V", "C", "C", "C", "C", "C", "C", "C", "C", "C", "C", "C", "C", "C", "C", "C", "V", "V", "V", "V", "V", "V", "V", "V", "V", "V", "V", "V", "V", "V", "V", "Al", "Al", "Al", "Al", "Al", "Al", "Al", "Al", "Al", "Al", "Al", "Al", "Al", "Al", "Al", "V", "V", "V", "V", "V", "V", "V", "V", "V", "V", "V", "V", "V", "V", "V", "C", "C", "C", "C", "C", "C", "C", "C", "C", "C", "C", "C", "C", "C", "C", "V", "V", "V", "V", "V", "V", "V", "V", "V", "V", "V", "V", "V", "V", "V", "Mg", "Mg", "Mg", "Mg", "Mg", "Mg", "Mg", "Ag", "Ag", "Ag", "Ag", "Ag", "Ag", "Ag", "Mg", "Mg", "Mg", "Mg", "Mg", "Mg", "Mg", "Ag", "Ag", "Ag", "Ag", "Ag", "Ag", "Ag", "Mg", "Mg", "Mg", "Mg", "Mg", "Mg", "Mg", "Ag", "Ag", "Ag", "Ag", "Ag", "Ag", "Ag", "Mg", "Mg", "Mg", "Mg", "Mg", "Mg", "Mg", "Ag", "Ag", "Ag", "Ag", "Ag", "Ag", "Ag"], "positions_angstrom": [[-0.027, 13.252, 16.43], [-4.33, 10.81, 16.448], [-2.887, 13.258, 16.46], [1.452, 10.794, 16.427], [-2.912, 8.283, 16.436], [-1.502, 10.776, 16.422], [2.878, 8.278, 16.435], [-1.455, 5.818, 16.418], [-0.014, 8.34, 16.408], [4.399, 5.831, 16.424], [0.02, 3.341, 16.449], [1.422, 5.835, 16.417], [-1.422, 15.755, 16.434], [-5.703, 13.316, 16.443], [2.913, 3.395, 16.405], [-4.327, 9.138, 14.296], [-2.887, 11.632, 14.306], [-1.44, 14.128, 14.285], [-2.881, 6.644, 14.281], [-1.448, 9.132, 14.274], [-0.005, 11.625, 14.292], [-1.436, 4.154, 14.304], [-0.0, 6.651, 14.294], [1.443, 9.142, 14.284], [0.022, 1.665, 14.289], [1.447, 4.16, 14.282], [2.888, 6.644, 14.301], [-5.761, 11.641, 14.296], [-4.309, 14.14, 14.299], [4.334, 4.162, 14.281], [-0.001, 14.962, 13.162], [-4.32, 12.47, 13.166], [-2.876, 14.965, 13.156], [1.433, 12.464, 13.16], [-2.888, 9.972, 13.16], [-1.444, 12.463, 13.163], [2.882, 9.97, 13.158], [-1.443, 7.474, 13.151], [-0.004, 9.968, 13.156], [4.326, 7.481, 13.168], [0.0, 4.988, 13.162], [1.444, 7.478, 13.163], [5.767, 4.992, 13.154], [1.449, 2.496, 13.156], [2.886, 4.988, 13.157], [-0.002, 13.295, 12.03], [-4.322, 10.804, 12.033], [-2.881, 13.296, 12.032], [1.436, 10.8, 12.028], [-2.888, 8.308, 12.026], [-1.446, 10.804, 12.03], [2.885, 8.307, 12.033], [-1.439, 5.811, 12.03], [0.0, 8.305, 12.027], [4.324, 5.821, 12.03], [0.001, 3.324, 12.03], [1.443, 5.818, 12.031], [-1.435, 15.793, 12.028], [-5.753, 13.3, 12.03], [2.885, 3.322, 12.028], [-4.32, 9.145, 9.853], [-2.88, 11.639, 9.853], [-1.44, 14.134, 9.853], [-2.88, 6.651, 9.853], [-1.44, 9.145, 9.853], [0.0, 11.639, 9.853], [-1.44, 4.157, 9.853], [0.0, 6.651, 9.853], [1.44, 9.145, 9.853], [0.0, 1.663, 9.853], [1.44, 4.157, 9.853], [2.88, 6.651, 9.853], [-5.76, 11.639, 9.853], [-4.32, 14.134, 9.853], [4.32, 4.157, 9.853], [-0.002, 13.304, 7.694], [-4.322, 10.81, 7.694], [-2.882, 13.304, 7.694], [1.438, 10.809, 7.694], [-2.882, 8.315, 7.694], [-1.442, 10.81, 7.694], [2.878, 8.315, 7.694], [-1.442, 5.821, 7.694], [-0.002, 8.315, 7.694], [4.318, 5.821, 7.694], [-0.002, 3.327, 7.694], [1.438, 5.821, 7.694], [-1.442, 15.798, 7.694], [-5.762, 13.304, 7.694], [2.878, 3.327, 7.694], [-0.002, 14.967, 6.545], [-4.322, 12.473, 6.545], [-2.882, 14.967, 6.545], [1.438, 12.473, 6.545], [-2.882, 9.979, 6.545], [-1.442, 12.473, 6.545], [2.878, 9.979, 6.545], [-1.442, 7.484, 6.545], [-0.002, 9.979, 6.545], [4.318, 7.484, 6.545], [-0.002, 4.99, 6.545], [1.438, 7.484, 6.545], [5.758, 4.99, 6.545], [1.438, 2.496, 6.545], [2.878, 4.99, 6.545], [-4.322, 9.148, 5.5], [-2.882, 11.642, 5.5], [-1.442, 14.136, 5.5], [-2.882, 6.653, 5.5], [-1.442, 9.148, 5.5], [-0.002, 11.642, 5.5], [-1.442, 4.159, 5.5], [-0.002, 6.653, 5.5], [1.438, 9.148, 5.5], [-0.002, 1.665, 5.5], [1.438, 4.159, 5.5], [2.878, 6.653, 5.5], [-5.762, 11.642, 5.5], [-4.322, 14.136, 5.5], [4.318, 4.159, 5.5], [5.617, 11.774, 18.859], [-0.064, 11.366, 18.892], [1.369, 14.102, 18.902], [1.541, 19.388, 18.894], [0.122, 16.732, 18.917], [-4.185, 18.983, 18.898], [4.304, 9.161, 18.953], [1.446, 8.984, 18.621], [2.804, 11.571, 18.694], [4.126, 14.163, 18.593], [-2.687, 16.63, 18.624], [-1.402, 13.95, 18.617], [-1.347, 19.212, 18.68], [0.005, 21.769, 18.601], [1.37, 6.724, 21.373], [2.009, 9.992, 21.198], [2.703, 13.068, 21.266], [-2.093, 14.715, 21.193], [3.216, 16.309, 20.903], [-1.474, 17.815, 21.23], [-0.713, 20.89, 21.187], [5.293, 13.957, 21.128], [-0.131, 12.64, 21.214], [0.632, 15.462, 21.312], [-4.04, 16.967, 21.127], [1.17, 18.449, 21.344], [-3.278, 20.111, 21.297], [4.556, 10.817, 21.268], [4.926, 12.414, 23.567], [-0.217, 10.633, 23.567], [0.4, 13.84, 23.567], [1.634, 20.253, 23.567], [1.017, 17.046, 23.567], [-3.508, 18.472, 23.567], [4.308, 9.208, 23.567], [1.737, 8.317, 23.568], [2.354, 11.524, 23.568], [2.971, 14.73, 23.568], [-1.554, 16.156, 23.568], [-2.171, 12.949, 23.568], [-0.937, 19.362, 23.568], [-0.32, 22.569, 23.568], [1.429, 6.714, 25.892], [2.046, 9.92, 25.892], [2.663, 13.127, 25.892], [-1.863, 14.552, 25.892], [3.28, 16.334, 25.892], [-1.246, 17.759, 25.892], [-0.628, 20.966, 25.892], [5.234, 14.018, 25.892], [0.091, 12.236, 25.892], [0.709, 15.443, 25.892], [-3.817, 16.868, 25.892], [1.326, 18.65, 25.892], [-3.2, 20.075, 25.892], [4.617, 10.811, 25.892]]}, "structure_relaxed_by_DFT": {"cell_angstrom": [[5.76, 4.988, 0.0], [-7.2, 12.471, 0.0], [0.0, 0.0, 31.392]], "elements": ["Al", "Al", "Al", "Al", "Al", "Al", "Al", "Al", "Al", "Al", "Al", "Al", "Al", "Al", "Al", "V", "V", "V", "V", "V", "V", "V", "V", "V", "V", "V", "V", "V", "V", "V", "C", "C", "C", "C", "C", "C", "C", "C", "C", "C", "C", "C", "C", "C", "C", "V", "V", "V", "V", "V", "V", "V", "V", "V", "V", "V", "V", "V", "V", "V", "Al", "Al", "Al", "Al", "Al", "Al", "Al", "Al", "Al", "Al", "Al", "Al", "Al", "Al", "Al", "V", "V", "V", "V", "V", "V", "V", "V", "V", "V", "V", "V", "V", "V", "V", "C", "C", "C", "C", "C", "C", "C", "C", "C", "C", "C", "C", "C", "C", "C", "V", "V", "V", "V", "V", "V", "V", "V", "V", "V", "V", "V", "V", "V", "V", "Mg", "Mg", "Mg", "Mg", "Mg", "Mg", "Mg", "Ag", "Ag", "Ag", "Ag", "Ag", "Ag", "Ag", "Mg", "Mg", "Mg", "Mg", "Mg", "Mg", "Mg", "Ag", "Ag", "Ag", "Ag", "Ag", "Ag", "Ag", "Mg", "Mg", "Mg", "Mg", "Mg", "Mg", "Mg", "Ag", "Ag", "Ag", "Ag", "Ag", "Ag", "Ag", "Mg", "Mg", "Mg", "Mg", "Mg", "Mg", "Mg", "Ag", "Ag", "Ag", "Ag", "Ag", "Ag", "Ag"], "positions_angstrom": [[-0.021, 13.256, 16.375], [-4.319, 10.811, 16.4], [-2.886, 13.263, 16.406], [1.449, 10.8, 16.368], [-2.899, 8.285, 16.372], [-1.488, 10.783, 16.377], [2.887, 8.284, 16.374], [-1.45, 5.829, 16.367], [-0.013, 8.338, 16.354], [4.393, 5.833, 16.369], [0.023, 3.338, 16.379], [1.426, 5.843, 16.361], [-1.421, 15.755, 16.372], [-5.703, 13.312, 16.386], [2.911, 3.392, 16.356], [-4.325, 9.138, 14.26], [-2.882, 11.634, 14.265], [-1.44, 14.128, 14.247], [-2.881, 6.644, 14.241], [-1.446, 9.132, 14.24], [-0.007, 11.627, 14.253], [-1.435, 4.156, 14.263], [-0.0, 6.649, 14.25], [1.44, 9.144, 14.245], [0.017, 1.664, 14.248], [1.447, 4.156, 14.241], [2.888, 6.644, 14.259], [-5.758, 11.638, 14.258], [-4.306, 14.139, 14.26], [4.33, 4.162, 14.244], [0.001, 14.963, 13.131], [-4.317, 12.472, 13.135], [-2.875, 14.966, 13.125], [1.434, 12.466, 13.128], [-2.886, 9.972, 13.13], [-1.443, 12.464, 13.13], [2.883, 9.971, 13.125], [-1.441, 7.476, 13.119], [-0.003, 9.97, 13.123], [4.326, 7.482, 13.133], [0.002, 4.987, 13.127], [1.444, 7.478, 13.129], [5.768, 4.99, 13.125], [1.451, 2.494, 13.125], [2.887, 4.99, 13.123], [-0.001, 13.3, 12.0], [-4.319, 10.808, 12.003], [-2.88, 13.3, 12.001], [1.437, 10.804, 11.997], [-2.885, 8.312, 11.996], [-1.445, 10.806, 11.999], [2.885, 8.31, 12.002], [-1.439, 5.815, 11.997], [-0.0, 8.309, 11.996], [4.325, 5.822, 11.998], [0.003, 3.326, 11.999], [1.444, 5.82, 11.998], [-1.435, 15.797, 11.999], [-5.753, 13.303, 11.999], [2.886, 3.325, 11.996], [-4.32, 9.145, 9.853], [-2.88, 11.639, 9.853], [-1.44, 14.134, 9.853], [-2.88, 6.651, 9.853], [-1.44, 9.145, 9.853], [0.0, 11.639, 9.853], [-1.44, 4.157, 9.853], [0.0, 6.651, 9.853], [1.44, 9.145, 9.853], [0.0, 1.663, 9.853], [1.44, 4.157, 9.853], [2.88, 6.651, 9.853], [-5.76, 11.639, 9.853], [-4.32, 14.134, 9.853], [4.32, 4.157, 9.853], [-0.002, 13.304, 7.694], [-4.322, 10.81, 7.694], [-2.882, 13.304, 7.694], [1.438, 10.809, 7.694], [-2.882, 8.315, 7.694], [-1.442, 10.81, 7.694], [2.878, 8.315, 7.694], [-1.442, 5.821, 7.694], [-0.002, 8.315, 7.694], [4.318, 5.821, 7.694], [-0.002, 3.327, 7.694], [1.438, 5.821, 7.694], [-1.442, 15.798, 7.694], [-5.762, 13.304, 7.694], [2.878, 3.327, 7.694], [-0.002, 14.967, 6.545], [-4.322, 12.473, 6.545], [-2.882, 14.967, 6.545], [1.438, 12.473, 6.545], [-2.882, 9.979, 6.545], [-1.442, 12.473, 6.545], [2.878, 9.979, 6.545], [-1.442, 7.484, 6.545], [-0.002, 9.979, 6.545], [4.318, 7.484, 6.545], [-0.002, 4.99, 6.545], [1.438, 7.484, 6.545], [5.758, 4.99, 6.545], [1.438, 2.496, 6.545], [2.878, 4.99, 6.545], [-4.322, 9.148, 5.5], [-2.882, 11.642, 5.5], [-1.442, 14.136, 5.5], [-2.882, 6.653, 5.5], [-1.442, 9.148, 5.5], [-0.002, 11.642, 5.5], [-1.442, 4.159, 5.5], [-0.002, 6.653, 5.5], [1.438, 9.148, 5.5], [-0.002, 1.665, 5.5], [1.438, 4.159, 5.5], [2.878, 6.653, 5.5], [-5.762, 11.642, 5.5], [-4.322, 14.136, 5.5], [4.318, 4.159, 5.5], [5.636, 11.773, 18.807], [-0.046, 11.385, 18.839], [1.394, 14.1, 18.845], [1.526, 19.37, 18.842], [0.11, 16.706, 18.868], [-4.184, 18.975, 18.848], [4.314, 9.155, 18.9], [1.463, 8.988, 18.536], [2.825, 11.569, 18.605], [4.142, 14.166, 18.534], [-2.69, 16.622, 18.566], [-1.395, 13.969, 18.549], [-1.34, 19.198, 18.587], [-0.001, 21.759, 18.518], [1.381, 6.735, 21.331], [2.011, 10.021, 21.122], [2.73, 13.076, 21.214], [-2.074, 14.715, 21.137], [3.248, 16.291, 20.838], [-1.468, 17.826, 21.171], [-0.697, 20.88, 21.122], [5.316, 13.955, 21.071], [-0.088, 12.614, 21.199], [0.664, 15.447, 21.277], [-4.027, 16.964, 21.084], [1.198, 18.419, 21.292], [-3.273, 20.127, 21.26], [4.575, 10.806, 21.23], [4.908, 12.424, 23.515], [-0.235, 10.643, 23.515], [0.382, 13.85, 23.515], [1.617, 20.263, 23.515], [0.999, 17.056, 23.515], [-3.526, 18.482, 23.515], [4.291, 9.218, 23.515], [1.719, 8.327, 23.515], [2.337, 11.534, 23.515], [2.954, 14.74, 23.515], [-1.572, 16.166, 23.515], [-2.189, 12.959, 23.515], [-0.955, 19.372, 23.515], [-0.338, 22.579, 23.515], [1.411, 6.724, 25.84], [2.028, 9.93, 25.84], [2.645, 13.137, 25.84], [-1.88, 14.562, 25.84], [3.262, 16.344, 25.84], [-1.263, 17.769, 25.84], [-0.646, 20.976, 25.84], [5.216, 14.028, 25.84], [0.074, 12.246, 25.84], [0.691, 15.453, 25.84], [-3.835, 16.878, 25.84], [1.308, 18.66, 25.84], [-3.218, 20.085, 25.84], [4.599, 10.821, 25.84]]}, "work_of_adhesion_is_capped": "The calculated work to part is larger than the metal's own work of cohesion, so the work of adhesion is the latter. The work to part is the interface's, and a margin of under about 0.1 J/m² doesn't settle which would break first.", "notes_on_the_results": {"warnings": ["The first layer's atoms have moved sideways against one another by 0.9 Å in rms, so that layer has turned or rearranged under the rest of the film, and the results are for that structure. In PET-MAD this placing takes 1.92 J/m² to part, against a median of 1.88 for all 16."]}, "run_times": ["search of a film's placings with PET-MAD (176 atoms): 230 s on 16 vCPUs (AMD EPYC).", "r²SCAN+rVV10 relaxation of a slab, 5 runs (56 to 176 atoms): 34 to 953 s each on 16 vCPUs (AMD EPYC)."]}